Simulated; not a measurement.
{"formula": "KBa2UO5", "space_group": "Immm", "property": "refractive index and optical absorption", "method": {"name": "r²SCAN+U by independent particles, moved to HSE06's gap, without excitons, local fields, phonons or spin–orbit coupling", "program": "dft", "known_error": "We have no test on magnets, and in our tests on 54 other crystals with direct gaps over 1.2 eV, it missed the refractive index measured below the gap by 3% on average."}, "notes": ["In a magnet one shift for all transitions is crude, and those within an ion's own shell, which colour many such crystals, are missing. With uranium, spin–orbit coupling could lower the edge by anything from almost nothing to about 1.2 eV, and no value from this spectrum is corrected for that. If p, d or f levels of uranium form a band edge, spin–orbit coupling mixes them, which can brighten a weak or forbidden transition, though not one that parity forbids, and can shrink the spread between polarisations. r²SCAN+U misplaces the f levels of uranium, so the transitions from or to them are unreliable.", "Spin–orbit coupling, which is left out, splits a partly filled f shell, and may change the gap and this spectrum markedly.", "The onsets share the error of HSE06's gap. We have no test on such magnets, and in our tests on four magnetic dioxides of actinides HSE06 missed the measured gap by 0.3 eV on average.", "The remaining notes are on the crystal's structure and ground state.", "The ground state's moments on uranium are the spins alone, without the orbital moments that spin–orbit coupling brings. The real moments on uranium, and their order, may be quite different, or they may vanish.", "In our tests on UO₂, CeO₂ and CeF₃, the gap in r²SCAN+U was about 1 to 3 eV too narrow (against the measured gaps in Chen and Kaltsoyannis, J. Phys. Chem. C 126, 11426, 2022; Lukens et al., Chemical Science, 2023; and Itoh et al., Journal of Luminescence, 2009).", "With spin–orbit coupling a gap in r²SCAN+U is usually too narrow, so it needn't be nearer the real one than the gap without.", "r²SCAN+U can choose the wrong magnetic order, or give one to a crystal that really has none."], "caution": "The crystal's structure or ground state is in some doubt; see the notes after the results.", "values": {"refractive_index_at_long_wavelengths": 1.89, "electronic_permittivity": 3.57, "refractive_index_at_589_nm": 1.93, "refractive_index_at_589_nm_by_polarisation": {"along a": 1.9, "along b": 1.9, "along c": 1.98}, "birefringence_at_long_wavelengths": 0.074, "birefringence_at_589_nm": 0.081, "abbe_number": 31, "onset_of_direct_absorption_at_1_per_μm_eV": 4.05, "onset_above_band_gap_eV": 0.65, "onset_of_direct_absorption_at_10_per_μm_eV": 5.36, "direct_absorption_at_589_nm_per_μm": 0, "efficiency_of_an_ideal_solar_cell_0.5_μm_thick_by_direct_absorption_percent": 0.6}, "structure": {"cell": {"a": 4.379, "b": 6.526, "c": 12.431}, "sites": [["K", "2a", 0, 0, 0], ["Ba", "4j", 0.5, 0, 0.2755], ["U", "2c", 0.5, 0.5, 0], ["O", "2d", 0.5, 0, 0.5], ["O", "8l", 0, 0.2188, 0.3709]], "relaxed_in": "r²SCAN+U (U = 1 eV on uranium)", "starting_structure": "a calculated one from the Alexandria database"}, "ground_state": {"method": "r²SCAN+U", "program": "dft", "energy_above_hull_meV_per_atom": 12, "magnetic_order": "antiferromagnetic"}, "notes_on_the_results": {"notes": ["Every transition is moved up by 1.03 eV, which makes the least direct gap 3.41 eV, as in HSE06. That is also its band gap.", "The transition across r²SCAN+U's least direct gap is forbidden or nearly so: its Kane energy 2|p|²/m is under 0.01 eV. The first transition at that point whose mean Kane energy is 1 eV or more lies 2.17 eV higher.", "Direct absorption that is under 1 per μm, but can still matter in a thick piece, begins at the least direct gap of 3.41 eV.", "Some polarisation reaches 1 per μm at 3.61 eV, and each has done so by 4.89 eV. But they don't all reach it at once until 5.04 eV. By axis, it is first reached at 4.62 eV along a, 4.89 eV along b and 3.62 eV along c.", "Up to 10 eV, the mean ε₂, smoothed by 0.1 eV, has a peak of 4.8 at 7.9 eV.", "The remaining notes are on the crystal's structure and ground state.", "One compound that might be among its lowest competing phases, Ba₁₇U₁₁O₄₂ (from the Materials Project, space group P-1, with 70 atoms in its primitive cell), went uncalculated, so the energy above the hull may be too low."]}, "run_times": {"this_property": ["HSE06 single point with band energies, 2 runs (18 atoms, 30 k-points, bands at 5 k-points, spin-polarised): 4.2 to 13 min each on 16 vCPUs.", "PBEsol+U single point, 2 runs (18 atoms, 12 k-points, spin-polarised): 14 to 17 s each on 4 vCPUs (Intel Xeon).", "PBEsol+U search for the lowest filling of the orbitals (18 atoms, 12 k-points, spin-polarised, light settings): 8 s on 4 vCPUs (Intel Xeon).", "r²SCAN+U single point with independent-particle optics, 2 runs (18 atoms, 120 k-points, spin-polarised): 50 s (1 k-point for the optics, 73 empty bands) and 27 min (113 empty bands, k·p interpolation between the k-points) on 16 vCPUs (Intel Xeon).", "Together these used 12 vCPU-hours."]}}